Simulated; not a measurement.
{"formula": "MgCd4Te5", "space_group": "R3m", "property": "point defect", "of": {"defect": "Mg vacancy"}, "method": {"name": "HSE06 supercell at one k-point, with the atoms held where r²SCAN+rVV10 left them after a search in PBEsol, and corrected for its size", "program": "VASP 6.6.1, with our DFT code for the band gap and the permittivities, and pydefect 0.10.1 for the correction", "known_error": "This sort of defect wasn't checked systematically, but donors' levels deeper than 0.1 eV were 0.3 eV from measured ones on average, and anion vacancies' 0.5 eV; it binds localised holes less deeply than our study in r²SCAN, by up to 2 eV in the widest gaps."}, "notes": ["Charges from +2 to −2 were calculated, in a supercell of 70 atoms whose images lie 12.2 Å apart. There, at one mean-value k-point, away from Γ, VASP relaxed 27 defect structures with PBEsol, and then, with r²SCAN+rVV10, the best at each charge that the defect held. A relaxation stops, often at its first step in the second functional, once it is predicted to gain under 4 meV more in the first or 8 meV in the second, and that gain is counted. One that runs out of steps may have up to 50 meV left. The size correction (after Kumagai and Oba) uses a static permittivity of 9.6 to 9.8 by axis.", "At a charge of 0 or above, the vacancy's holes can bond the anions around it in many ways. So further starting structures brought those anions together, or moved one towards the empty site. The most promising new structures, if any, were also relaxed in r²SCAN+rVV10, and count where it finds them clearly lower. A still lower one isn't ruled out.", "The remaining notes are on the crystal's structure and ground state.", "The gap in r²SCAN+rVV10 is typically 20 to 30% too narrow, by our tests.", "With spin–orbit coupling a gap in r²SCAN+rVV10 is usually too narrow, so it needn't be nearer the real one than the gap without."], "caution": "Some of these results are doubtful; see the notes after them.", "structure": {"cell": {"a": 4.601, "c": 56.287}, "sites": [["Mg", "3a", 0, 0, 0], ["Cd", "3a", 0, 0, 0.1998], ["Cd", "3a", 0, 0, 0.3991], ["Cd", "3a", 0, 0, 0.6001], ["Cd", "3a", 0, 0, 0.7995], ["Te", "3a", 0, 0, 0.1496], ["Te", "3a", 0, 0, 0.3488], ["Te", "3a", 0, 0, 0.5499], ["Te", "3a", 0, 0, 0.7493], ["Te", "3a", 0, 0, 0.9504]], "relaxed_in": "r²SCAN+rVV10", "starting_structure": "a calculated one from the Alexandria database"}, "values": {"host_band_gap_eV": 1.78, "stable_charges": [2, 0, -2], "further_charges_may_be_stable": true, "transition_levels": [{"charges": "+2/0", "above_valence_band_eV": 0.42, "below_conduction_band_eV": 1.36}, {"charges": "0/-2", "above_valence_band_eV": 0.58, "below_conduction_band_eV": 1.2}]}, "ground_state": {"method": "r²SCAN+rVV10", "program": "our DFT code", "energy_above_hull_meV_per_atom": 1, "magnetic_order": "none"}, "notes_on_the_results": {"notes": ["VASP then ran HSE06 on six of the defect's structures and on the perfect cell, with the atoms held. Those are the states that were stable in r²SCAN or might become so, and the hybrid hasn't tested any other charge. The valence-band top is the perfect cell's highest level, moved by r²SCAN's step from its k-point to the true top, and the gap of 1.8 eV is HSE06's by our DFT code. These values leave out spin–orbit coupling, which narrows the ground state's gap by 0.26 eV.", "As the Fermi level rises through the gap, the defect's charge goes from +2 to 0, then −2. (+2/0) lies 0.42 eV above the valence-band top and 1.36 eV below the conduction-band bottom. It takes more than one electron at once (negative U), and there the charge +1 lies 0.72 eV higher. (0/−2) lies 0.58 eV above the valence-band top and 1.20 eV below the conduction-band bottom. It takes more than one electron at once, but there the charge −1 lies 0.07 eV higher, so near that a negative U isn't shown.", "Counting from the valence-band top, the study from r²SCAN+rVV10's energies, in the same gap, has (+2/−1) unsettled at 0.21 eV; (−1/−2) at 0.80 eV. That study's energy at a charge of −1 isn't plain r²SCAN's, whose self-interaction tends to spread a carrier. The trapped hole's energy is taken from its orbital, as calculated in the same structure without that carrier.", "At a charge of −2, its 4 nearest Te (at first 2.79 Å away) move about 0.2 Å inwards. At a charge of 0, its 4 nearest Te (at first 2.79 Å away) move by 0.1 to 0.7 Å inwards, and two Te have formed a bond of 2.85 Å. At a charge of +2, one Te atom nearby moves 3.4 Å, into the empty site, and then has 3 Te at 2.95 to 2.99 Å.", "With self-interaction taken out, the study in r²SCAN traps a hole 0.80 eV from the valence-band top, at a charge of −1. Methods can differ by half an eV or more on such a carrier, even on one structure.", "At a charge of +2 it has in effect become Te on Mg's site beside a vacancy of Te. No barrier to that change was calculated, so a plain vacancy may persist, with other levels. Only the nearest neighbours are listed, so longer bonds may be left out."]}, "run_times": {"this_property": ["Our DFT code, r²SCAN single point, 2 runs (10 atoms): 10 s (25 k-points) and 19 s (128 k-points) on 4 vCPUs (AMD EPYC).", "Our DFT code, r²SCAN single point with band energies, 3 runs (10 atoms): from 15 s (25 k-points, bands at 7 k-points) to 30 s (64 k-points, bands at 4 k-points) on 4 vCPUs, summing to 71 s.", "Our DFT code, HSE06 single point (10 atoms, 49 k-points): 62 s on 16 vCPUs (AMD EPYC).", "Our DFT code, r²SCAN DFPT Γ-point phonons, permittivity and Born charges with their ground state (10 atoms, 100 k-points, further k-points of its own for the field's response): 2.1 min on 16 vCPUs (AMD EPYC).", "pydefect, finite-size charge corrections, 34 runs: 2 to 5 s each on 4 vCPUs (AMD EPYC), summing to 83 s.", "Its runs, timed or not, include those on the perfect crystal, and the semilocal search for the defect's structures."]}}